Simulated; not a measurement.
{"formula": "Eu2Co4GeSi3", "space_group": "P4mm", "property": "magnetic ground state among collinear orders", "method": {"name": "r²SCAN", "program": "dft", "known_error": "On compounds whose moments are Eu's in our tests, it told rightly whether a magnet has a net moment or is an antiferromagnet in 40 of 65, gave a net moment to 25 of the 51 antiferromagnets, and gave moments to all 6 that have no magnetic order. Its competing phases and elements may have used any of our builds. Put on one zero, their energies agreed within 0.13 meV per atom in nine of ten, but about one magnetic run in fifty ended in another state."}, "notes": ["The moments are spins alone, and a site's is that within a sphere whose radius is about 0.4 of its atom's shortest bond.", "A label such as Eu1 counts that element's sites, in the structure's order.", "r²SCAN puts Eu's filled 4f levels too high, which narrows the gap of a compound of divalent Eu or closes it, and its volume can be 5% too small. It also binds trivalent Eu too weakly, by about 0.6 eV for each Eu atom beyond its usual error, in our test against measurement. r²SCAN puts the magnetic metals Cr, Fe and Co too low in energy beside many of their compounds, so one that has been made can seem unstable, most of all where that element is among its competing phases.", "r²SCAN can choose the wrong magnetic order in a metal."], "caution": "Some of these results are doubtful; see the notes after them.", "values": {"magnetic_order": "ferrimagnetic", "kind_of_order_is_decided_in_this_method": false, "net_moment_μB_per_formula_unit": 0.07, "magnetisation_T": 0.005, "site_moments_μB": {"Eu1": -6.63, "Eu2": 6.66}, "spin_polarisation_at_fermi_level_percent": -1, "list_of_orders": [{"order": "parallel spins", "energy_meV_per_magnetic_atom": 0}, {"order": "the ground state's order (spins opposed in none of the Eu1–Eu1 pairs at 3.91 Å, none of the Eu2–Eu2 pairs at 3.91 Å, all of the Eu1–Eu2 pairs at 5.76 Å and all at 5.83 Å)", "energy_meV_per_magnetic_atom": 1.1}, {"order": "spins opposed in all of the Eu1–Eu1 pairs at 3.91 Å, none of the Eu2–Eu2 pairs at 3.91 Å, half of the Eu1–Eu2 pairs at 5.76 Å and half at 5.83 Å", "energy_meV_per_magnetic_atom": 1.3}]}, "structure": {"cell": {"a": 3.907, "c": 10.19}, "sites": [["Eu", "1a", 0, 0, 0], ["Eu", "1b", 0.5, 0.5, 0.4965], ["Co", "2c", 0.5, 0, 0.2469], ["Co", "2c", 0.5, 0, 0.7553], ["Ge", "1a", 0, 0, 0.6319], ["Si", "1a", 0, 0, 0.3567], ["Si", "1b", 0.5, 0.5, 0.1347], ["Si", "1b", 0.5, 0.5, 0.8651]], "relaxed_in": "r²SCAN", "starting_structure": "a calculated one from the Materials Project"}, "ground_state": {"method": "r²SCAN", "program": "dft", "energy_above_hull_meV_per_atom": 7}, "notes_on_the_results": {"notes": ["By their coarse meshes of k-points, the list's energies can be several meV off.", "The polarisation is averaged over about 0.1 eV, and is negative since it favours the minority spin.", "The magnetic order is undecided, since the lowest states are too close to rank with confidence. One of them has a net moment of 7.0 μB per formula unit, and the values are for another. Its opposed Eu moments are equal, as in an antiferromagnet, and it counts as ferrimagnetic only because no symmetry relates their sites. Spins are parallel out to 5.53 Å, and opposed in all of the Eu1–Eu2 pairs at 5.76 Å and in all at 5.83 Å.", "This is the lowest state found from nine collinear starts. The list's distances and energies, per Eu, are from rougher runs with fewer k-points, on the structure relaxed from parallel spins. With the full k-points, and relaxed only where that promised a gain, this state lies 0.5 meV per Eu below parallel spins. Relaxing this order promised next to no gain, so its structure is the one to which the parallel start relaxed. The list leaves out further states, from +1.9 up."]}}